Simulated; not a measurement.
{"series": "A molecule breaks one of a surface atom's bonds (the etchant: HCl; the surface: α-cristobalite SiO₂(101) with 4.9 single silanols per nm²; the site: 1; the bond: to *O (a back bond); the atom's end groups: F₂; the atom's bonds to the solid: 2; the earlier steps: 1 × HF)", "what_changes": "the proton's relay", "about": "These values are gathered from the members' own records, and the series may have further members that aren't given here. A pair of members is compared in the methods that have both. The methods disagree on it if two put it in opposite orders, each by more than any stated margin, and it's otherwise too close to tell if one is within that margin. Signs are counted likewise. A percentage is null where the mean size is within the margin. Agreement between methods doesn't show that they're right.", "quantities": [{"quantity": "the largest rise on the whole way from the reactants to the products, any desorption included, in eV", "methods_and_checks": ["Plane-wave PAW DFT on slabs in the DFT code, with no zero-point terms. A learned potential proposed the structures, r²SCAN+rVV10 converged them, and any other method is a single point on those. Where 17 saddles from the same search were set against experiments, mostly for small molecules on silicon and metals, r²SCAN+rVV10's energy from the gas was off by 0.38 eV on average (70% of their mean size), and too low in 16. Against seven measured activation energies of eliminations from silanes, halodisilanes and germanes in the gas, r²SCAN+rVV10 with zero-point terms was off by 0.18 eV on average (8%), and missed our mark on the changes between like reactions (0.28 eV off, or about 100% of their mean size). On those molecules ωB97M-V (7%) and CCSD(T) (5%) met our marks. The highest step of one atom's removal didn't predict the measured activation energies of eight whole etches of Si and SiO₂, and missed our mark. Three of those, all by halogens or their atoms, had a stage for which no path to a stable product was found, and the other five were off by 0.8 eV on average (about 80%). RPBE has no dispersion term, so can put a state that dispersion binds, as it does a large adsorbed molecule, far too high. The methods' agreement is therefore also counted without it. A value “on a cluster” is a hybrid's on the slab, corrected to the named method on a cluster that is cut from it, and so isn't independent of that hybrid's."], "members": [{"member": "H₂O", "note": "Its own record lists a doubt. Its path starts with one bond already parted, for which no saddle was located. In its adsorbed state a proton is shared or has passed to a base. It includes the relay's own desorption. In r²SCAN+rVV10 its surface after the step lies 0.24 eV above the lowest product found, so a better way to the gas may need up to that much less.", "r²SCAN+rVV10": 1.3, "CCSD(T) on a cluster": 1.09, "HSE06-D3(BJ)": 1.29, "rev-vdW-DF2": 1.28, "RPBE": 1.24, "ωB97M-V": 1.08}, {"member": "none", "r²SCAN+rVV10": 1.61, "CCSD(T) on a cluster": 1.84, "HSE06-D3(BJ)": 1.65, "rev-vdW-DF2": 1.59, "RPBE": 1.66, "ωB97M-V": 1.71}], "agreement": {"margin": 0.03, "all methods but CCSD(T) on a cluster and RPBE": {"on_each_member's_sign": {"agree": 2, "disagree": 0}, "on_each_pair's_order": {"agree": 1, "disagree": 0}}, "all methods": {"on_each_member's_sign": {"agree": 2, "disagree": 0}, "on_each_pair's_order": {"agree": 1, "disagree": 0}}, "HSE06-D3(BJ) against r²SCAN+rVV10": {"on_each_member's_sign": {"agree": 2, "disagree": 0}, "on_each_pair's_order": {"agree": 1, "disagree": 0}, "mean_difference": 0.015, "mean_absolute_difference_as_percent_of_the_mean_size": 1.7, "mean_absolute_difference_in_changes_between_members_as_percent_of_their_mean_size": 16.1}, "rev-vdW-DF2 against r²SCAN+rVV10": {"on_each_member's_sign": {"agree": 2, "disagree": 0}, "on_each_pair's_order": {"agree": 1, "disagree": 0}, "mean_difference": -0.02, "mean_absolute_difference_as_percent_of_the_mean_size": 1.4, "mean_absolute_difference_in_changes_between_members_as_percent_of_their_mean_size": 0.0}, "ωB97M-V against r²SCAN+rVV10": {"on_each_member's_sign": {"agree": 2, "disagree": 0}, "on_each_pair's_order": {"agree": 1, "disagree": 0}, "mean_difference": -0.06, "mean_absolute_difference_as_percent_of_the_mean_size": 11.0, "mean_absolute_difference_in_changes_between_members_as_percent_of_their_mean_size": 103.2}, "CCSD(T) on a cluster against r²SCAN+rVV10": {"on_each_member's_sign": {"agree": 2, "disagree": 0}, "on_each_pair's_order": {"agree": 1, "disagree": 0}, "mean_difference": 0.01, "mean_absolute_difference_as_percent_of_the_mean_size": 15.1, "mean_absolute_difference_in_changes_between_members_as_percent_of_their_mean_size": 141.9}, "RPBE against r²SCAN+rVV10": {"on_each_member's_sign": {"agree": 2, "disagree": 0}, "on_each_pair's_order": {"agree": 1, "disagree": 0}, "mean_difference": -0.005, "mean_absolute_difference_as_percent_of_the_mean_size": 3.8, "mean_absolute_difference_in_changes_between_members_as_percent_of_their_mean_size": 35.5}}}, {"quantity": "the adsorption energy, in eV", "methods_and_checks": ["Plane-wave PAW DFT on slabs in the DFT code, with no zero-point terms. A learned potential proposed the structures, r²SCAN+rVV10 converged them, and any other method is a single point on those. Where 17 saddles from the same search were set against experiments, mostly for small molecules on silicon and metals, r²SCAN+rVV10's energy from the gas was off by 0.38 eV on average (70% of their mean size), and too low in 16. Against seven measured activation energies of eliminations from silanes, halodisilanes and germanes in the gas, r²SCAN+rVV10 with zero-point terms was off by 0.18 eV on average (8%), and missed our mark on the changes between like reactions (0.28 eV off, or about 100% of their mean size). On those molecules ωB97M-V (7%) and CCSD(T) (5%) met our marks. The highest step of one atom's removal didn't predict the measured activation energies of eight whole etches of Si and SiO₂, and missed our mark. Three of those, all by halogens or their atoms, had a stage for which no path to a stable product was found, and the other five were off by 0.8 eV on average (about 80%). RPBE has no dispersion term, so can put a state that dispersion binds, as it does a large adsorbed molecule, far too high. The methods' agreement is therefore also counted without it. A value “on a cluster” is a hybrid's on the slab, corrected to the named method on a cluster that is cut from it, and so isn't independent of that hybrid's."], "members": [{"member": "H₂O", "note": "Its own record lists a doubt. Its path starts with one bond already parted, for which no saddle was located. In its adsorbed state a proton is shared or has passed to a base.", "r²SCAN+rVV10": -1.03, "CCSD(T) on a cluster": -0.69, "HSE06-D3(BJ)": -0.98, "rev-vdW-DF2": -0.95, "RPBE": -0.35, "ωB97M-V": -0.77}, {"member": "none", "r²SCAN+rVV10": -0.5, "CCSD(T) on a cluster": -0.44, "HSE06-D3(BJ)": -0.5, "rev-vdW-DF2": -0.48, "RPBE": -0.17, "ωB97M-V": -0.44}], "agreement": {"margin": 0.03, "all methods but CCSD(T) on a cluster and RPBE": {"on_each_member's_sign": {"agree": 2, "disagree": 0}, "on_each_pair's_order": {"agree": 1, "disagree": 0}}, "all methods": {"on_each_member's_sign": {"agree": 2, "disagree": 0}, "on_each_pair's_order": {"agree": 1, "disagree": 0}}, "HSE06-D3(BJ) against r²SCAN+rVV10": {"on_each_member's_sign": {"agree": 2, "disagree": 0}, "on_each_pair's_order": {"agree": 1, "disagree": 0}, "mean_difference": 0.025, "mean_absolute_difference_as_percent_of_the_mean_size": 3.3, "mean_absolute_difference_in_changes_between_members_as_percent_of_their_mean_size": 9.4}, "rev-vdW-DF2 against r²SCAN+rVV10": {"on_each_member's_sign": {"agree": 2, "disagree": 0}, "on_each_pair's_order": {"agree": 1, "disagree": 0}, "mean_difference": 0.05, "mean_absolute_difference_as_percent_of_the_mean_size": 6.5, "mean_absolute_difference_in_changes_between_members_as_percent_of_their_mean_size": 11.3}, "ωB97M-V against r²SCAN+rVV10": {"on_each_member's_sign": {"agree": 2, "disagree": 0}, "on_each_pair's_order": {"agree": 1, "disagree": 0}, "mean_difference": 0.16, "mean_absolute_difference_as_percent_of_the_mean_size": 20.9, "mean_absolute_difference_in_changes_between_members_as_percent_of_their_mean_size": 37.7}, "CCSD(T) on a cluster against r²SCAN+rVV10": {"on_each_member's_sign": {"agree": 2, "disagree": 0}, "on_each_pair's_order": {"agree": 1, "disagree": 0}, "mean_difference": 0.2, "mean_absolute_difference_as_percent_of_the_mean_size": 26.1, "mean_absolute_difference_in_changes_between_members_as_percent_of_their_mean_size": 52.8}, "RPBE against r²SCAN+rVV10": {"on_each_member's_sign": {"agree": 2, "disagree": 0}, "on_each_pair's_order": {"agree": 1, "disagree": 0}, "mean_difference": 0.505, "mean_absolute_difference_as_percent_of_the_mean_size": 66.0, "mean_absolute_difference_in_changes_between_members_as_percent_of_their_mean_size": 66.0}}}, {"quantity": "the reaction energy, in eV", "methods_and_checks": ["Plane-wave PAW DFT on slabs in the DFT code, with no zero-point terms. A learned potential proposed the structures, r²SCAN+rVV10 converged them, and any other method is a single point on those. Where 17 saddles from the same search were set against experiments, mostly for small molecules on silicon and metals, r²SCAN+rVV10's energy from the gas was off by 0.38 eV on average (70% of their mean size), and too low in 16. Against seven measured activation energies of eliminations from silanes, halodisilanes and germanes in the gas, r²SCAN+rVV10 with zero-point terms was off by 0.18 eV on average (8%), and missed our mark on the changes between like reactions (0.28 eV off, or about 100% of their mean size). On those molecules ωB97M-V (7%) and CCSD(T) (5%) met our marks. The highest step of one atom's removal didn't predict the measured activation energies of eight whole etches of Si and SiO₂, and missed our mark. Three of those, all by halogens or their atoms, had a stage for which no path to a stable product was found, and the other five were off by 0.8 eV on average (about 80%). RPBE has no dispersion term, so can put a state that dispersion binds, as it does a large adsorbed molecule, far too high. The methods' agreement is therefore also counted without it. A value “on a cluster” is a hybrid's on the slab, corrected to the named method on a cluster that is cut from it, and so isn't independent of that hybrid's. A relay comes back unchanged, so it can't change this energy. Any differences here only show which forms of the surface and the product each case's search found."], "members": [{"member": "H₂O", "note": "Its own record lists a doubt. In its adsorbed state a proton is shared or has passed to a base. It's to the lowest product found, which is at another bond or site than the path. The path's own is +0.26 eV in r²SCAN+rVV10.", "r²SCAN+rVV10": 0.02, "CCSD(T) on a cluster": 0.12, "HSE06-D3(BJ)": 0.02, "rev-vdW-DF2": 0.03, "RPBE": 0.25, "ωB97M-V": 0.06}, {"member": "none", "note": "It's to the lowest product found, which is at another bond or site than the path. The path's own is +0.17 eV in r²SCAN+rVV10.", "r²SCAN+rVV10": 0.03, "CCSD(T) on a cluster": 0.14, "HSE06-D3(BJ)": 0.03, "rev-vdW-DF2": 0.04, "RPBE": 0.22, "ωB97M-V": 0.08}], "agreement": {"margin": 0.03, "all methods but CCSD(T) on a cluster and RPBE": {"on_each_member's_sign": {"agree": 0, "disagree": 0, "too_close_to_tell": 2}, "on_each_pair's_order": {"agree": 0, "disagree": 0, "too_close_to_tell": 1}}, "all methods": {"on_each_member's_sign": {"agree": 0, "disagree": 0, "too_close_to_tell": 2}, "on_each_pair's_order": {"agree": 0, "disagree": 0, "too_close_to_tell": 1}}, "HSE06-D3(BJ) against r²SCAN+rVV10": {"on_each_member's_sign": {"agree": 0, "disagree": 0, "too_close_to_tell": 2}, "on_each_pair's_order": {"agree": 0, "disagree": 0, "too_close_to_tell": 1}, "mean_difference": 0.0, "mean_absolute_difference_as_percent_of_the_mean_size": null, "mean_absolute_difference_in_changes_between_members_as_percent_of_their_mean_size": null}, "rev-vdW-DF2 against r²SCAN+rVV10": {"on_each_member's_sign": {"agree": 0, "disagree": 0, "too_close_to_tell": 2}, "on_each_pair's_order": {"agree": 0, "disagree": 0, "too_close_to_tell": 1}, "mean_difference": 0.01, "mean_absolute_difference_as_percent_of_the_mean_size": null, "mean_absolute_difference_in_changes_between_members_as_percent_of_their_mean_size": null}, "ωB97M-V against r²SCAN+rVV10": {"on_each_member's_sign": {"agree": 0, "disagree": 0, "too_close_to_tell": 2}, "on_each_pair's_order": {"agree": 0, "disagree": 0, "too_close_to_tell": 1}, "mean_difference": 0.045, "mean_absolute_difference_as_percent_of_the_mean_size": null, "mean_absolute_difference_in_changes_between_members_as_percent_of_their_mean_size": null}, "CCSD(T) on a cluster against r²SCAN+rVV10": {"on_each_member's_sign": {"agree": 0, "disagree": 0, "too_close_to_tell": 2}, "on_each_pair's_order": {"agree": 0, "disagree": 0, "too_close_to_tell": 1}, "mean_difference": 0.105, "mean_absolute_difference_as_percent_of_the_mean_size": null, "mean_absolute_difference_in_changes_between_members_as_percent_of_their_mean_size": null}, "RPBE against r²SCAN+rVV10": {"on_each_member's_sign": {"agree": 0, "disagree": 0, "too_close_to_tell": 2}, "on_each_pair's_order": {"agree": 0, "disagree": 0, "too_close_to_tell": 1}, "mean_difference": 0.21, "mean_absolute_difference_as_percent_of_the_mean_size": null, "mean_absolute_difference_in_changes_between_members_as_percent_of_their_mean_size": null}}}]}